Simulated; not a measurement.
{"formula": "C4H10N14O3", "space_group": "P-1", "property": "band gap", "method": {"name": "HSE06, without phonons or spin–orbit coupling, but for the values that name the coupling", "program": "dft", "known_error": ""}, "notes": ["Coordinates of k are in the reciprocal axes of the conventional cell."], "structure": {"cell": {"a": 3.626, "b": 10.913, "c": 14.236, "alpha": 96.76, "beta": 94.29, "gamma": 98.22}, "sites": [["C", "2i", 0.0467, 0.0497, 0.2803], ["C", "2i", 0.2079, 0.0899, 0.1982], ["C", "2i", 0.3334, 0.2159, 0.1814], ["C", "2i", 0.3363, 0.334, 0.2391], ["H", "2i", 0.013, 0.6791, 0.9938], ["H", "2i", 0.0799, 0.5846, 0.452], ["H", "2i", 0.1401, 0.4262, 0.8758], ["H", "2i", 0.1112, 0.2834, 0.8115], ["H", "2i", 0.1301, 0.6718, 0.5564], ["H", "2i", 0.1082, 0.8102, 0.0705], ["H", "2i", 0.2963, 0.7636, 0.3832], ["H", "2i", 0.3659, 0.8407, 0.4926], ["H", "2i", 0.4534, 0.3248, 0.9035], ["H", "2i", 0.3778, 0.2767, 0.5366], ["O", "2i", 0.1299, 0.4493, 0.1171], ["O", "2i", 0.1454, 0.8359, 0.2713], ["O", "2i", 0.4037, 0.0889, 0.0604], ["N", "2i", 0.0237, 0.9344, 0.3083], ["N", "2i", 0.0603, 0.6711, 0.4854], ["N", "2i", 0.1053, 0.8775, 0.6567], ["N", "2i", 0.1006, 0.7157, 0.0628], ["N", "2i", 0.1776, 0.3339, 0.8787], ["N", "2i", 0.1399, 0.0621, 0.6106], ["N", "2i", 0.2175, 0.9486, 0.5917], ["N", "2i", 0.2549, 0.0139, 0.1232], ["N", "2i", 0.2406, 0.4363, 0.203], ["N", "2i", 0.2694, 0.5291, 0.2751], ["N", "2i", 0.3593, 0.7537, 0.4537], ["N", "2i", 0.382, 0.4832, 0.3519], ["N", "2i", 0.4257, 0.3643, 0.3324], ["N", "2i", 0.4509, 0.2117, 0.0966]], "relaxed_in": "r²SCAN+rVV10", "starting_structure": "a measured one from the Crystallography Open Database"}, "values": {"band_gap_eV": 3.47, "gap_type": "indirect", "valence_top_at": "zone-boundary point k = (0.5, −0.5, 0)", "conduction_bottom_at": "zone-boundary point k = (0, 0.5, −0.5)", "least_direct_gap_eV": 3.56, "least_direct_gap_at": "zone-boundary point k = (0, 0, 0.5)", "band_gap_with_spin_orbit_eV": 3.47}, "ground_state": {"method": "r²SCAN+rVV10", "program": "dft", "energy_above_hull_meV_per_atom": 462, "band_gap_eV": 2.53, "magnetic_order": "none"}, "notes_on_the_results": {"notes": ["Spin–orbit coupling doesn't change the gap in r²SCAN on this structure, and so is taken not to change HSE06's.", "The remaining notes are on the crystal's structure and ground state.", "Its volume ends 5% smaller than in the measured structure from which it began. The calculation leaves out thermal and zero-point expansion."]}, "run_times": {"this_property": ["HSE06 single point with band energies (62 atoms, 20 k-points, bands at 6 k-points): 38 s on 32 vCPUs (AMD EPYC).", "r²SCAN single point, 2 runs (62 atoms): 11 s (20 k-points) and 26 s (80 k-points) on 16 vCPUs (Intel Xeon).", "r²SCAN single point with band energies, 2 runs (62 atoms, 20 k-points): 20 s (bands at 51 k-points) and 32 s (bands at 85 k-points) on 16 vCPUs (Intel Xeon).", "r²SCAN+SOC single point with band energies (62 atoms, 20 k-points, with a search for the band edges over many further k-points): 17 s on 16 vCPUs (AMD EPYC).", "Together these used 49 vCPU-minutes.", "Of these, the runs added for a study of the band edges with spin–orbit coupling (methods run: r²SCAN, r²SCAN+SOC) used 28 vCPU-minutes.", "A calculation may also rest on runs that weren't added for it."]}}